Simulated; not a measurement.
{"formula": "Mg2ZnIn", "space_group": "Pmmm", "property": "orbital make-up of the electronic states", "method": {"name": "r²SCAN, with Löwdin's projections of the states", "program": "our DFT code", "known_error": "In our tests on 61 crystals, our DFT code and VASP agreed within 0.05 eV on a centre and 1 point on a share nine times in ten, but another choice of orbitals often changes a share by 10 to 60% of itself, and typically moves a centre by 0.1 eV, or by 0.3 for an early metal's d and 0.7 for a metal's p."}, "notes": ["Our DFT code projects the states on free atoms' orbitals, made orthogonal by Löwdin's method, and our own script averages over energy, so counts and shares are approximate.", "A shell's centre is the mean energy of the middle 80% of its filled states, over all its element's atoms, and its marks are the means around their 10% and 90% points. Its count includes its share of the bonds, so a formally empty shell has one too.", "In our tests against measurement (in arXiv:1505.05245 and arXiv:2007.11150), r²SCAN put the d states of Zn and Cd 1.6 to 3.2 eV too high.", "Energies are from the Fermi level, and states are counted down to −17 eV. A shell may have gaps between its marks, so its centre is a mean and needn't be a level. Weight in a distant band can pull a mark far out, and the centre too.", "Densities of states are of both spins, and are converged to about 5%, except beside narrow peaks and in dips. Those at the Fermi level are averaged over about 0.1 eV, so beside a steep edge they take in its tail.", "These states are calculated without spin–orbit coupling, which would split In 5p."], "caution": "Some of these results are doubtful; see the notes after them.", "values": {"filled_shells": {"Zn 3d": {"electrons_per_atom": 10.0, "centre_eV": -7.51, "lower_mark_eV": -7.6, "upper_mark_eV": -7.4}, "In 5s": {"electrons_per_atom": 1.5, "centre_eV": -5.65, "lower_mark_eV": -8.6, "upper_mark_eV": -1.6}, "In 5p": {"electrons_per_atom": 3.2, "centre_eV": -3.06, "lower_mark_eV": -6.7, "upper_mark_eV": -0.6}}, "states_at_the_fermi_level_per_eV_per_atom": 0.34, "mean_states_per_eV_per_atom_in_ranges_from_the_fermi_level": {"−1.5 to 0 eV": 0.34, "−0.3 to 0 eV": 0.34, "0 to 0.3 eV": 0.35, "0 to 1.5 eV": 0.34}, "shares_at_the_fermi_level_percent": {"In 5p": 34, "In 5s": 7, "the rest": 59}, "states_at_the_fermi_level_per_eV_per_atom_of_its_element": {"Zn 3d": 0.007, "In 5s": 0.092, "In 5p": 0.47}}, "structure": {"cell": {"a": 3.12, "b": 4.127, "c": 6.249}, "sites": [["Mg", "2q", 0, 0, 0.2342], ["Zn", "1f", 0.5, 0.5, 0], ["In", "1h", 0.5, 0.5, 0.5]], "relaxed_in": "r²SCAN", "starting_structure": "a calculated one from the Alexandria database"}, "ground_state": {"method": "r²SCAN", "program": "our DFT code", "energy_above_hull_meV_per_atom": 75, "magnetic_order": "none"}, "notes_on_the_results": {"notes": ["Within 1.5 eV of the Fermi level the density of states, per eV and atom and averaged over about 0.1 eV, is highest (0.36) at −1.45 eV. Within 1.5 eV of the Fermi level it is lowest (0.32) at −0.90 eV.", "The rest of the states lies in shells that aren't named, such as most elements' outer s, or in no orbital, as between the atoms. At the Fermi level it is so large that the named shells are a poor description. Most metals' empty p shells aren't projected on, so their neighbours' counts and shares take in part of that weight.", "The remaining notes are on the crystal's structure and ground state.", "The crystal's relaxation began in space group P2/m with 4 atoms in the primitive cell, and ended within 0.03 Å of the higher symmetry of space group Pmmm.", "Started from a learned potential's guess instead, DFT relaxes the crystal into another form, with space group P4/mmm and 20.13 Å³ per atom, which is 20 meV per atom lower.", "Another structure of this formula, one from Alexandria in space group P4/mmm, lies 19 meV per atom below the crystal."]}, "run_times": {"this_property": ["Our DFT code, r²SCAN single point with density of states (4 atoms, 594 k-points, 3,696-point k-mesh for the density of states): 43 s on 4 vCPUs (Intel Xeon)."]}}